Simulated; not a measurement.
{"material": "Cd(0001) on Ru-ended RuSi(111) (caesium chloride structure)", "family": "metal films on silicides and a germanide", "design": {"metal": "Cd(0001)", "substrate": "RuSi(111):Ru"}, "interface": "Cd(0001) on Ru-ended RuSi(111) (caesium chloride structure)", "metal_structure": "hcp", "model": "A clean film on a clean face, at 0 K. It is strained to a common cell with at least six of its atoms to a layer, and never to a smaller one or a multiple of that, even where the two lattices match, so it usually meets the face at many different sites. The work of adhesion is the work to part them, or twice the metal's surface energy if that is less. The contact angle follows from it by the Young–Dupré equation.", "method": "r²SCAN+rVV10 with PAW at 450 eV, in the DFT code. The learned potential PET-MAD searched for the face's reconstruction and the film's placing, and DFT relaxed the lowest that it found, with the ceramic's lower half held and the film's outer layers rigid. There is no dipole correction. Each material's crystal and surface energy, and an insulator's band edges, were calculated once beforehand, and aren't among this design's timed runs.", "check_against_measurements": {"summary": "No measurement of wetting was found for these crystals, so the values are unchecked. On insulating oxides and halides, the same method's changes were 0.73 J/m² off, against 0.84 for predicting none.", "properties": {}}, "warnings": ["This face's ending names its highest atoms, or an ionic crystal's highest cation, which needn't make up its whole outer plane."], "caution": "Some of these results are doubtful; see the notes after them.", "work_of_adhesion_J_per_m2": 0.92, "work_to_part_J_per_m2": 2.34, "work_to_part_before_sides_relax_J_per_m2": 3.03, "work_to_part_by_PET_MAD_J_per_m2": 1.95, "given_back_as_sides_relax_J_per_m2": {"film": 0.61, "ceramic": 0.08}, "contact_angle_degrees": 0, "metal_surface_energy_J_per_m2": 0.46, "ceramic_surface_energy_mean_of_both_faces_J_per_m2": 2.55, "first_layer_above_highest_ceramic_atom_angstrom": 1.96, "first_layer_to_nearest_ceramic_atom": {"Cd–Ru": {"least_angstrom": 2.67, "mean_angstrom": 2.84, "film_atoms": 13, "film_atoms_near_the_least": 11, "near_means_within_angstrom": 0.35}, "Cd–Si": {"least_angstrom": 2.79, "mean_angstrom": 3.26, "film_atoms": 13, "film_atoms_near_the_least": 10, "near_means_within_angstrom": 0.35}}, "in_the_top_angstrom_of_a_cell_of_the_bare_face": "1 Ru and 1 Si", "area_angstrom2": 102.5, "film_principal_strains": [0.0165, 0.0165], "angle_as_laid_between_film_shortest_in_plane_bond_and_face_shortest_repeat_degrees": 5.2, "k_mesh": [3, 3, 1], "crystals": ["RuSi is indexed in Pm-3m, with a = 2.908 Å, as DFT relaxed it. It started from the Materials Project's entry mp-381, which PET-MAD relaxed first."], "structure_relaxed_by_PET_MAD": {"cell_angstrom": [[-10.282, 3.562, 0.0], [2.056, -10.685, 0.0], [0.0, 0.0, 28.815]], "elements": ["Ru", "Ru", "Ru", "Ru", "Ru", "Ru", "Ru", "Si", "Si", "Si", "Si", "Si", "Si", "Si", "Ru", "Ru", "Ru", "Ru", "Ru", "Ru", "Ru", "Si", "Si", "Si", "Si", "Si", "Si", "Si", "Ru", "Ru", "Ru", "Ru", "Ru", "Ru", "Ru", "Si", "Si", "Si", "Si", "Si", "Si", "Si", "Ru", "Ru", "Ru", "Ru", "Ru", "Ru", "Ru", "Si", "Si", "Si", "Si", "Si", "Si", "Si", "Ru", "Ru", "Ru", "Ru", "Ru", "Ru", "Ru", "Si", "Si", "Si", "Si", "Si", "Si", "Si", "Cd", "Cd", "Cd", "Cd", "Cd", "Cd", "Cd", "Cd", "Cd", "Cd", "Cd", "Cd", "Cd", "Cd", "Cd", "Cd", "Cd", "Cd", "Cd", "Cd", "Cd", "Cd", "Cd", "Cd", "Cd", "Cd", "Cd", "Cd", "Cd", "Cd", "Cd", "Cd", "Cd", "Cd", "Cd", "Cd", "Cd", "Cd", "Cd", "Cd", "Cd", "Cd", "Cd", "Cd", "Cd", "Cd", "Cd", "Cd", "Cd", "Cd", "Cd", "Cd"], "positions_angstrom": [[0.115, -9.43, 12.942], [-2.11, -5.818, 12.93], [-4.159, -2.414, 12.954], [-6.162, -5.917, 12.9], [-8.222, -2.498, 12.847], [-0.012, -2.419, 12.907], [-6.176, 1.149, 12.851], [-4.124, -7.088, 12.209], [-6.155, -3.59, 12.09], [-8.238, -0.071, 12.229], [-0.058, -7.08, 12.2], [-2.094, -3.523, 12.115], [-4.069, -0.015, 12.266], [0.044, 0.001, 12.176], [-2.046, -8.294, 11.246], [-4.126, -4.738, 11.174], [-6.182, -1.208, 11.196], [-8.204, -4.774, 11.146], [0.007, -4.762, 11.205], [-2.065, -1.173, 11.246], [-8.228, 2.372, 11.214], [-0.001, -9.485, 10.521], [-2.056, -5.938, 10.514], [-4.12, -2.359, 10.529], [-6.174, -5.951, 10.483], [-8.225, -2.384, 10.461], [0.007, -2.374, 10.507], [-6.168, 1.179, 10.47], [-4.106, -7.131, 9.598], [-6.163, -3.559, 9.553], [-8.229, 0.003, 9.591], [-0.012, -7.126, 9.585], [-2.052, -3.546, 9.595], [-4.107, 0.01, 9.615], [-0.012, -0.025, 9.583], [-2.056, -8.311, 8.771], [-4.113, -4.749, 8.771], [-6.169, -1.187, 8.771], [-8.225, -4.749, 8.771], [0.0, -4.749, 8.771], [-2.056, -1.187, 8.771], [-8.225, 2.374, 8.771], [0.0, -9.498, 7.965], [-2.056, -5.936, 7.965], [-4.113, -2.374, 7.965], [-6.169, -5.936, 7.965], [-8.225, -2.374, 7.965], [0.0, -2.374, 7.965], [-6.169, 1.187, 7.965], [-4.112, -7.124, 7.002], [-6.169, -3.562, 7.002], [-8.225, -0.0, 7.002], [0.0, -7.124, 7.002], [-2.056, -3.562, 7.002], [-4.112, -0.0, 7.002], [-10.282, 3.562, 7.002], [-2.056, -8.311, 6.351], [-4.112, -4.749, 6.351], [-6.169, -1.188, 6.351], [-8.225, -4.749, 6.351], [0.0, -4.749, 6.351], [-2.056, -1.188, 6.351], [-8.225, 2.374, 6.351], [0.0, -9.498, 5.5], [-2.056, -5.936, 5.5], [-4.112, -2.375, 5.5], [-6.169, -5.936, 5.5], [-8.225, -2.375, 5.5], [0.0, -2.375, 5.5], [-6.169, 1.187, 5.5], [-0.632, -9.7, 15.968], [-2.08, -8.238, 14.139], [-3.952, -9.454, 15.805], [-2.047, -1.108, 14.268], [-2.401, -3.772, 14.868], [-4.317, -6.026, 14.984], [-8.174, 2.314, 14.288], [-4.216, -1.96, 16.067], [-6.306, -3.88, 14.892], [-8.033, -6.388, 15.038], [-6.394, -1.117, 14.326], [0.973, -7.382, 15.067], [0.327, -4.708, 14.423], [-0.654, -7.872, 18.151], [-1.677, -6.181, 16.136], [-3.667, -7.403, 17.932], [0.755, -11.193, 17.954], [-2.015, -3.486, 17.93], [-4.845, -4.603, 17.729], [-6.556, -7.283, 17.595], [-4.524, 0.14, 18.075], [-6.616, -2.121, 17.7], [-7.997, -4.724, 17.745], [-7.794, 0.604, 17.958], [-9.589, -1.644, 17.63], [0.142, -2.361, 16.083], [-0.915, -9.708, 20.529], [-2.181, -6.968, 20.529], [-3.921, -9.434, 20.529], [-1.706, -1.763, 20.529], [-3.446, -4.229, 20.529], [-5.186, -6.694, 20.529], [-8.983, 1.525, 20.529], [-4.712, -1.489, 20.529], [-6.452, -3.955, 20.529], [-8.192, -6.42, 20.529], [-7.717, -1.215, 20.529], [0.825, -7.242, 20.529], [-0.441, -4.503, 20.529], [-0.757, -7.973, 23.315], [-2.023, -5.233, 23.315], [-3.763, -7.699, 23.315], [0.508, -10.713, 23.315], [-3.288, -2.494, 23.315], [-5.028, -4.959, 23.315], [-6.768, -7.425, 23.315], [-4.554, 0.246, 23.315], [-6.294, -2.22, 23.315], [-8.034, -4.685, 23.315], [-7.559, 0.52, 23.315], [-9.299, -1.946, 23.315], [-0.283, -2.768, 23.315]]}, "structure_relaxed_by_DFT": {"cell_angstrom": [[-10.282, 3.562, 0.0], [2.056, -10.685, 0.0], [0.0, 0.0, 28.815]], "elements": ["Ru", "Ru", "Ru", "Ru", "Ru", "Ru", "Ru", "Si", "Si", "Si", "Si", "Si", "Si", "Si", "Ru", "Ru", "Ru", "Ru", "Ru", "Ru", "Ru", "Si", "Si", "Si", "Si", "Si", "Si", "Si", "Ru", "Ru", "Ru", "Ru", "Ru", "Ru", "Ru", "Si", "Si", "Si", "Si", "Si", "Si", "Si", "Ru", "Ru", "Ru", "Ru", "Ru", "Ru", "Ru", "Si", "Si", "Si", "Si", "Si", "Si", "Si", "Ru", "Ru", "Ru", "Ru", "Ru", "Ru", "Ru", "Si", "Si", "Si", "Si", "Si", "Si", "Si", "Cd", "Cd", "Cd", "Cd", "Cd", "Cd", "Cd", "Cd", "Cd", "Cd", "Cd", "Cd", "Cd", "Cd", "Cd", "Cd", "Cd", "Cd", "Cd", "Cd", "Cd", "Cd", "Cd", "Cd", "Cd", "Cd", "Cd", "Cd", "Cd", "Cd", "Cd", "Cd", "Cd", "Cd", "Cd", "Cd", "Cd", "Cd", "Cd", "Cd", "Cd", "Cd", "Cd", "Cd", "Cd", "Cd", "Cd", "Cd", "Cd", "Cd", "Cd", "Cd"], "positions_angstrom": [[0.095, -9.447, 12.922], [-2.104, -5.833, 12.878], [-4.153, -2.394, 12.893], [-6.186, -5.918, 12.882], [-8.22, -2.479, 12.841], [0.009, -2.4, 12.823], [-6.169, 1.181, 12.838], [-4.139, -7.084, 12.158], [-6.166, -3.595, 12.096], [-8.216, -0.072, 12.21], [-0.035, -7.092, 12.159], [-2.079, -3.525, 12.108], [-4.075, -0.003, 12.216], [0.031, 0.007, 12.135], [-2.039, -8.294, 11.229], [-4.129, -4.738, 11.167], [-6.178, -1.207, 11.187], [-8.218, -4.77, 11.147], [0.005, -4.768, 11.188], [-2.069, -1.168, 11.216], [-8.221, 2.388, 11.189], [-0.005, -9.486, 10.482], [-2.052, -5.94, 10.468], [-4.122, -2.36, 10.47], [-6.173, -5.947, 10.455], [-8.224, -2.38, 10.444], [0.007, -2.372, 10.446], [-6.167, 1.181, 10.45], [-4.097, -7.131, 9.598], [-6.169, -3.559, 9.562], [-8.226, 0.005, 9.603], [-0.007, -7.128, 9.581], [-2.052, -3.548, 9.601], [-4.113, 0.015, 9.616], [-0.013, -0.022, 9.583], [-2.056, -8.311, 8.771], [-4.113, -4.749, 8.771], [-6.169, -1.187, 8.771], [-8.225, -4.749, 8.771], [0.0, -4.749, 8.771], [-2.056, -1.187, 8.771], [-8.225, 2.374, 8.771], [0.0, -9.498, 7.965], [-2.056, -5.936, 7.965], [-4.113, -2.374, 7.965], [-6.169, -5.936, 7.965], [-8.225, -2.374, 7.965], [0.0, -2.374, 7.965], [-6.169, 1.187, 7.965], [-4.112, -7.124, 7.002], [-6.169, -3.562, 7.002], [-8.225, -0.0, 7.002], [0.0, -7.124, 7.002], [-2.056, -3.562, 7.002], [-4.112, -0.0, 7.002], [-10.282, 3.562, 7.002], [-2.056, -8.311, 6.351], [-4.112, -4.749, 6.351], [-6.169, -1.188, 6.351], [-8.225, -4.749, 6.351], [0.0, -4.749, 6.351], [-2.056, -1.188, 6.351], [-8.225, 2.374, 6.351], [0.0, -9.498, 5.5], [-2.056, -5.936, 5.5], [-4.112, -2.375, 5.5], [-6.169, -5.936, 5.5], [-8.225, -2.375, 5.5], [0.0, -2.375, 5.5], [-6.169, 1.187, 5.5], [-0.667, -9.791, 15.84], [-2.06, -8.205, 14.109], [-3.985, -9.45, 15.712], [-2.008, -1.193, 14.185], [-2.639, -3.859, 14.82], [-4.359, -6.245, 14.98], [-8.24, 2.277, 14.231], [-4.171, -1.913, 16.092], [-6.263, -3.906, 14.91], [-8.076, -6.39, 14.993], [-6.313, -1.14, 14.248], [0.904, -7.357, 15.039], [0.18, -4.691, 14.306], [-0.654, -7.945, 17.983], [-1.711, -6.105, 16.167], [-3.665, -7.487, 17.844], [0.758, -11.18, 17.839], [-2.0, -3.483, 17.828], [-4.826, -4.637, 17.656], [-6.559, -7.271, 17.511], [-4.59, 0.193, 17.96], [-6.605, -2.128, 17.586], [-8.002, -4.707, 17.677], [-7.782, 0.604, 17.85], [-9.535, -1.687, 17.528], [0.122, -2.414, 16.07], [-0.914, -9.706, 20.37], [-2.18, -6.966, 20.37], [-3.92, -9.432, 20.37], [-1.705, -1.76, 20.37], [-3.445, -4.226, 20.37], [-5.185, -6.692, 20.37], [-8.981, 1.527, 20.37], [-4.71, -1.486, 20.37], [-6.45, -3.952, 20.37], [-8.19, -6.418, 20.37], [-7.716, -1.212, 20.37], [0.826, -7.24, 20.37], [-0.44, -4.5, 20.37], [-0.756, -7.971, 23.156], [-2.021, -5.231, 23.156], [-3.761, -7.697, 23.156], [0.51, -10.71, 23.156], [-3.287, -2.491, 23.156], [-5.027, -4.957, 23.156], [-6.767, -7.423, 23.156], [-4.552, 0.249, 23.156], [-6.292, -2.217, 23.156], [-8.032, -4.683, 23.156], [-7.558, 0.523, 23.156], [-9.298, -1.943, 23.156], [-0.281, -2.765, 23.156]]}, "work_of_adhesion_is_capped": "The calculated work to part is larger than the metal's own work of cohesion, so the work of adhesion is the latter. The work to part is the interface's, and a margin of under about 0.1 J/m² doesn't settle which would break first.", "notes_on_the_results": {"warnings": ["The first layer's atoms have moved sideways against one another by 0.6 Å in rms, so that layer has turned or rearranged under the rest of the film, and the results are for that structure. In PET-MAD this placing takes 1.95 J/m² to part, against a median of 1.89 for all 16.", "In every placing that PET-MAD tried, some atom left its layer, so this interface is not abrupt."]}, "run_times": ["search of a film's placings with PET-MAD (122 atoms): 104 s on 16 vCPUs (Intel Xeon).", "r²SCAN+rVV10 relaxation of a slab, 6 runs (52 to 122 atoms): 82 to 1,634 s each on 16 vCPUs (Intel Xeon)."]}